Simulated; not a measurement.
{"formula": "TiNbAl2", "space_group": "I-4m2", "property": "optical response and colour of a metal", "method": {"name": "r²SCAN", "program": "dft", "known_error": "In our tests on 21 metals, its reflectance near 633 nm missed the measured one by 4 percentage points in the median, but by 19 to 28 in copper, TiN and AuAl₂, and in an earlier test by 38 in VN."}, "notes": ["The spectrum is that of independent particles, without local fields or spin–orbit coupling. The free electrons' damping isn't calculated, but taken as 0.1 eV. The transitions between bands are smeared by 0.1 eV, and their lifetimes, which would smooth peaks and dips, are left out.", "A reflectance is a flat surface's at normal incidence, and the colour is that of its mirror reflection in daylight. They and ε are means over polarisations. The film is free-standing and has that mean ε, and the sunlight is AM1.5G. The sphere is far smaller than the wavelength, and a value for a range is a mean over photon energy.", "The lowest plasmon is taken as the first energy at which ε₁ rises through zero with an ε₂ under 2, or under 5 if that zero is sharp. The strongest peak of energy loss can lie far higher. Over 8 eV ε₁ often grazes zero, so the plasmon can be many eV wide, and another zero could have counted. Its energy hasn't been tested against measurement."], "values": {"unscreened_plasma_energy_of_free_electrons_eV": 3.92, "least_unscreened_plasma_energy_over_polarisations_eV": 3.6, "polarisation_of_plasmon_and_onset": "along c", "lowest_plasmon_eV": 17.71, "interband_onset_eV": null, "reflectance_percent": {"450 nm": 54, "550 nm": 52, "633 nm": 52, "650 nm": 52}, "permittivity_at_633_nm": {"ε1": 4.3, "ε2": 19}, "interband_ε2": {"0.5 eV": 42, "0.75 eV": 31, "1 eV": 30, "1.25 eV": 27, "1.5 eV": 24, "2 eV": 19, "3 eV": 16, "5 eV": 7.3}, "colour_CIELAB": {"L*": 78, "a*": 0, "b*": -2, "C*": 2}, "sunlight_absorbed_by_an_opaque_piece_percent": 45, "daylight_through_a_10_nm_film_percent": 22, "width_of_hyperbolic_range_eV": 0.0, "absorption_of_a_small_sphere_in_water_um2_per_um3": {"400 to 700 nm": 13, "700 to 1350 nm": 5.0}, "mean_interband_ε2_from_800_to_2500_nm": 30}, "structure": {"cell": {"a": 3.871, "c": 8.781}, "sites": [["Ti", "2a", 0, 0, 0], ["Nb", "2c", 0, 0.5, 0.25], ["Al", "2b", 0, 0, 0.5], ["Al", "2d", 0, 0.5, 0.75]], "relaxed_in": "r²SCAN", "starting_structure": "a calculated one from the Alexandria database"}, "ground_state": {"method": "r²SCAN", "program": "dft", "energy_above_hull_meV_per_atom": 54, "magnetic_order": "none"}, "notes_on_the_results": {"notes": ["The free electrons' plasma energy is 3.92 eV (3.6 across c and 4.5 along c). The plasmon is given for light polarised along c, where the crystal conducts best. That polarisation's ε₁ first rises through zero at 0.67 eV, but with an ε₂ of 41 that is too damped to count as a plasmon. The lowest zero that is sharp, or has little loss, is the plasmon at 17.71 eV.", "Up to 8 eV, the mean ε₂ of the transitions between bands has a local peak of 11 at 6.4 eV. For light polarised along c, the ε₂ of the transitions between bands is already over 1 at 0.3 eV, the lowest energy that is looked at, so no onset is given. A clear window, in which it stays under 1 just above the plasmon, is looked for only where the plasmon lies under 5 eV.", "At 633 nm, by axis, ε is 9.7 + 19i across c and −6.6 + 20i along c. Depending on the polarisation, it reflects 47% across c and 61% along c, a contrast of 13 points by the unrounded values.", "Between 0.5 and 5 eV, a small sphere of it in water absorbs with its most prominent peak at 4.60 eV, where its cross-section for each volume is 59 μm² per μm³ and ε is −0.68 + 4.6i for the polarisation that absorbs most. The sphere's plasmon needs ε₁ near −3.5 and a small ε₂.", "From 1.17 eV to 2.71 eV, ε₁ is negative for one polarisation and positive for another, and that is the widest of several such stretches. But to count as hyperbolic it has to be larger in size than ε₂ in both, and no such range is 0.05 eV wide. Within that stretch it comes nearest at 2.00 eV, where ε is 10 + 19i across c and −6.3 + 19i along c.", "The remaining notes are on the crystal's structure and ground state.", "The crystal lies 54 meV per atom above another structure of this formula, one from Alexandria in space group P4/mmm."]}, "run_times": {"this_property": ["r²SCAN single point with independent-particle optics (4 atoms, 864 k-points, 49 bands, k·p interpolation between the k-points): 68 s on 4 vCPUs (Intel Xeon)."]}}